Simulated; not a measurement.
{"formula": "Rb2KGaBr4", "space_group": "P2/m", "property": "refractive index and optical absorption", "method": {"name": "r²SCAN+rVV10 by independent particles, moved to HSE06's gap, without excitons, local fields, phonons or spin–orbit coupling", "program": "dft", "known_error": "In our tests on 54 crystals with direct gaps over 1.2 eV, it missed the refractive index measured below the gap by 3% on average, while Abbe numbers were about a quarter too high, and absorption near the edge was often only half the measured."}, "notes": ["The onsets rest on HSE06's gap, which is too narrow in such halides, and leave out excitons, which lower a real edge and so take back part of that error. In our tests on five, that gap lay from 1.5 eV under the measured edge of absorption to 0.3 above it.", "Coordinates of k are in the reciprocal axes of the conventional cell.", "The remaining notes are on the crystal's structure and ground state.", "The gap of a halide in r²SCAN+rVV10 is typically 25 to 35% too narrow, by our tests."], "values": {"refractive_index_at_long_wavelengths": 1.77, "electronic_permittivity": 3.13, "refractive_index_at_589_nm": 1.82, "refractive_index_at_589_nm_by_polarisation": {"at 35° from c": 1.81, "at 15° from a": 1.82, "along b": 1.82}, "birefringence_at_long_wavelengths": 0.011, "birefringence_at_589_nm": 0.012, "abbe_number": 22, "onset_of_direct_absorption_at_1_per_μm_eV": 4.34, "onset_above_band_gap_eV": 0.15, "onset_of_direct_absorption_at_10_per_μm_eV": 4.82, "direct_absorption_at_589_nm_per_μm": 0, "efficiency_of_an_ideal_solar_cell_0.5_μm_thick_by_direct_absorption_percent": 0.0}, "structure": {"cell": {"a": 8.093, "b": 4.679, "c": 8.098, "beta": 109.44}, "sites": [["Rb", "1a", 0, 0, 0], ["Rb", "1e", 0.5, 0.5, 0], ["K", "1f", 0, 0.5, 0.5], ["Ga", "1g", 0.5, 0, 0.5], ["Br", "2m", 0.2497, 0, 0.7324], ["Br", "2n", 0.2615, 0.5, 0.2705]], "relaxed_in": "r²SCAN+rVV10", "starting_structure": "a calculated one from the Alexandria database"}, "ground_state": {"method": "r²SCAN+rVV10", "program": "dft", "energy_above_hull_meV_per_atom": 83, "magnetic_order": "none"}, "notes_on_the_results": {"notes": ["Every transition is moved up by 0.57 eV, which makes the least direct gap 4.32 eV, as in HSE06. The band gap in HSE06 is 4.18 eV, and without phonons nothing is absorbed between the two.", "The transition across r²SCAN+rVV10's least direct gap, at the zone-boundary point k = (0, 0, 0.5), is allowed: its Kane energy 2|p|²/m is 1.30 eV, as a mean over polarisations.", "Some polarisation reaches 1 per μm at 4.32 eV, and at 4.67 eV all of them do, a spread of 0.35 eV. The first polarisation lies at 45° from c and the last along b, 90° apart.", "Up to 11 eV, the mean ε₂, smoothed by 0.1 eV, has peaks of 3.3 at 5.3 eV, 5.5 at 6.5 eV, 2.7 at 7.7 eV and 2.9 at 9.3 eV."]}, "run_times": {"this_property": ["HSE06 single point with band energies (8 atoms, 16 k-points, bands at 3 k-points): 9 s on 16 vCPUs (Intel Xeon).", "r²SCAN+rVV10 single point with independent-particle optics (8 atoms, 54 k-points, 84 bands, k·p interpolation between the k-points): 52 s on 4 vCPUs (Intel Xeon).", "r²SCAN+rVV10 single point with independent-particle optics (8 atoms, 54 k-points, 1 k-point for the optics, 24 empty bands): 34 s on 4 vCPUs (Intel Xeon).", "Together these used 8.1 vCPU-minutes."]}}